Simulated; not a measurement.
{"formula": "CsRbFe2Br8", "space_group": "P-1", "property": "refractive index and optical absorption", "method": {"name": "r²SCAN+U+rVV10 by independent particles, moved to HSE06's gap, without excitons, local fields, phonons or spin–orbit coupling", "program": "dft", "known_error": "We have no test on magnets, and in our tests on 54 other crystals with direct gaps over 1.2 eV, it missed the refractive index measured below the gap by 3% on average."}, "notes": ["In a magnet one shift for all transitions is crude, and those within an ion's own shell, which colour many such crystals, are missing.", "The onsets share the error of HSE06's gap. In our tests on 44 magnetic insulators of 3d metals, HSE06 missed the measured gap, mostly an edge of absorption, by 0.7 eV on average, and was usually too wide.", "The remaining notes are on the crystal's structure and ground state.", "In our tests on five chlorides and bromides, the gap in r²SCAN with a U was up to 1.5 eV too narrow.", "r²SCAN+U+rVV10 can choose the wrong magnetic order, or give one to a crystal that really has none."], "values": {"refractive_index_at_long_wavelengths": 1.8, "electronic_permittivity": 3.25, "refractive_index_at_589_nm": 1.9, "refractive_index_at_589_nm_by_polarisation": {"at 30° from a": 1.88, "at 57° from c": 1.9, "at 34° from c": 1.92}, "birefringence_at_long_wavelengths": 0.026, "birefringence_at_589_nm": 0.035, "abbe_number": 8.6, "onset_of_direct_absorption_at_1_per_μm_eV": 3.11, "onset_above_band_gap_eV": 0.03, "onset_of_direct_absorption_at_10_per_μm_eV": 3.21, "direct_absorption_at_589_nm_per_μm": 0, "efficiency_of_an_ideal_solar_cell_0.5_μm_thick_by_direct_absorption_percent": 3.4}, "structure": {"cell": {"a": 6.375, "b": 6.514, "c": 11.477, "alpha": 89.46, "beta": 89.19, "gamma": 71.88}, "sites": [["Cs", "1a", 0, 0, 0], ["Rb", "1b", 0, 0, 0.5], ["Fe", "2i", 0.4921, 0.4244, 0.2556], ["Br", "2i", 0.1264, 0.6188, 0.7443], ["Br", "2i", 0.2982, 0.7962, 0.2567], ["Br", "2i", 0.4134, 0.2633, 0.428], ["Br", "2i", 0.4148, 0.2714, 0.0825]], "relaxed_in": "r²SCAN+U+rVV10 (U = 2.5 eV on Fe)", "starting_structure": "a calculated one from the Alexandria database"}, "ground_state": {"method": "r²SCAN+U+rVV10", "program": "dft", "energy_above_hull_meV_per_atom": 33, "magnetic_order": "antiferromagnetic"}, "notes_on_the_results": {"notes": ["Every transition is moved up by 0.76 eV, which makes the least direct gap 3.08 eV, as in HSE06. That is also its band gap.", "The transition across r²SCAN+U+rVV10's least direct gap is weak: its Kane energy 2|p|²/m is 0.03 eV, as a mean over polarisations. That is summed over the 2 transitions within about 0.03 eV of the lowest. The first transition at that point whose mean Kane energy is 1 eV or more lies 2.73 eV higher.", "The polarisations' onsets lie close together: their spread, from where one reaches 1 per μm to where all do, is 0.03 eV.", "Up to 10 eV, the mean ε₂, smoothed by 0.1 eV, has peaks of 3.5 at 3.4 eV, 1.8 at 5.4 eV and 2.5 at 6.3 eV.", "Sunlight (AM1.5G) offers 1.5 mA/cm² above the band gap of 3.08 eV, of which a film 500 nm thick on a mirror, with no reflection at its front, absorbs 1.3. With only the radiative loss of a perfect absorber with that gap, a film's efficiency would be 3.4%.", "The remaining notes are on the crystal's structure and ground state.", "The crystal's relaxation began in space group C2/m with 12 atoms in the primitive cell, and didn't keep that symmetry."]}, "run_times": {"this_property": ["HSE06 single point with band energies (24 atoms, 8 k-points, bands at 6 k-points, spin-polarised): 55 s on 32 vCPUs (Intel Xeon).", "r²SCAN+U+rVV10 single point with independent-particle optics (24 atoms, 64 k-points, 278 bands, k·p interpolation between the k-points, spin-polarised): 4.1 min on 16 vCPUs (Intel Xeon).", "r²SCAN+U+rVV10 single point with independent-particle optics (24 atoms, 64 k-points, 1 k-point for the optics, 70 empty bands, spin-polarised): 2.1 min on 16 vCPUs (Intel Xeon).", "Together these used 2.1 vCPU-hours."]}}